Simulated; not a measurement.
{"formula": "CaCo2In5", "space_group": "Immm", "property": "electric field gradients and quadrupole couplings", "method": {"name": "r²SCAN", "program": "dft", "known_error": "In our tests on 74 crystals, none a known magnet or with a U, 83 quadrupole couplings lay typically 10% from the measured ones, but small ones can be far off, and in four salts with nearly degenerate d orbitals Fe's Mössbauer splittings were mostly 1.6 to 3 times too large."}, "notes": ["The gradients are for atoms at rest. Vzz is the tensor's principal value of largest size. A coupling is the size of eQVzz/h, for the isotope's tabulated quadrupole moment Q (Stone, IAEA, INDC(NDS)-0833, 2021). A site's number counts its element's sites in the structure's order.", "Spin–orbit coupling is left out, which can move the gradients at and beside In. In our tests it moved some heavy elements' by next to nothing, and Bi's in Bi₂Se₃ by over half.", "The remaining notes are on the crystal's structure and ground state.", "r²SCAN puts the magnetic metals Cr, Fe and Co too low in energy beside many of their compounds, so one that has been made can seem unstable, most of all where that element is among its competing phases.", "r²SCAN can give a metal moments that are too large, or that the real one lacks, and can choose the wrong order."], "caution": "Some of these results are doubtful; see the notes after them.", "structure": {"cell": {"a": 4.218, "b": 7.825, "c": 10.685}, "sites": [["Ca", "2a", 0, 0, 0], ["Co", "4j", 0.5, 0, 0.2597], ["In", "2d", 0.5, 0, 0.5], ["In", "8l", 0, 0.1998, 0.3462]], "relaxed_in": "r²SCAN", "starting_structure": "a guess, made by putting other elements into a known structure and scaling its cell"}, "values": {"sites": {"Ca": {"Vzz_1e21_V_per_m2": 1.98, "asymmetry": 0.06, "isotope": "43Ca", "quadrupole_coupling_size_MHz": 1.96, "highest_NQR_line_MHz": 0.419}, "Co": {"Vzz_1e21_V_per_m2": -2.97, "asymmetry": 0.99, "isotope": "59Co", "quadrupole_coupling_size_MHz": 30.2, "highest_NQR_line_MHz": 5.78}, "In1": {"Vzz_1e21_V_per_m2": -18.7, "asymmetry": 0.08, "Vzz_axis": "along c (towards a neighbouring Co)", "isotope": "115In", "quadrupole_coupling_size_MHz": 350, "highest_NQR_line_MHz": 58.3}, "In2": {"Vzz_1e21_V_per_m2": -10.4, "asymmetry": 0.65, "Vzz_axis": "along b", "isotope": "115In", "quadrupole_coupling_size_MHz": 195, "highest_NQR_line_MHz": 31.4}}}, "ground_state": {"method": "r²SCAN", "program": "dft", "energy_above_hull_meV_per_atom": 161, "magnetic_order": "antiferromagnetic"}, "notes_on_the_results": {"notes": ["By Löwdin's projections, In1's p orbital along the axis of Vzz holds 0.86 electrons, and the two across it 0.66 each on average; In2's p orbital along the axis of Vzz holds 0.84 electrons, and the two across it 0.69 each on average. These counts move charge from anions to cations, so they compare only between sites with like neighbours, and to about 0.03 electron. In our tests an imbalance of under 0.2 electron followed the gradient poorly.", "At Ca and Co, a coarser mesh of k-points may change the gradient by up to a quarter, or by 0.04 × 10²¹ V/m² where it is small.", "The gradients are those of the magnetic state, whose order, uneven filling of the orbitals or slight distortion can give a site a gradient or an asymmetry that the structure's symmetry forbids. Where it makes a site's atoms differ, the largest is given. Vzz runs from −10.4 to −9.9 at In2. An NQR line leaves out the hyperfine field of that order, which would split it.", "Where the asymmetry is near 1, Vzz's sign and axis say little.", "The remaining notes are on the crystal's structure and ground state.", "In its magnetic order, a distortion strains the crystal by up to 0.4% and shifts atoms by up to 0.01 Å, which is averaged out in the structure that is given."]}, "run_times": {"this_property": ["r²SCAN single point with electric field gradients (16 atoms, 540 k-points, spin-polarised): 2.0 min on 16 vCPUs (Intel Xeon).", "r²SCAN single point with electric field gradients (16 atoms, 288 k-points, spin-polarised): 5.0 min on 4 vCPUs (Intel Xeon).", "r²SCAN single point (16 atoms, 288 k-points, spin-polarised): 5.8 min on 4 vCPUs (Intel Xeon).", "Together these used 75 vCPU-minutes."]}}